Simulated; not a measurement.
{"material": "Hf0.25Zr0.75O2 with Ba on 6.25% of the cation sites and compensating vacancies on 3.12% of the O sites, stress-free", "series": ["Fluorite oxides with 2 Ba on cation sites and 2 anion vacancies, in a cell of 32 formula units, stress-free: the host changes", "Hf0.25Zr0.75O2 with 2 X on cation sites and 2 anion vacancies, in a cell of 32 formula units, stress-free: the element X changes", "Hf0.25Zr0.75O2 with n Ba on cation sites and n anion vacancies, in a cell of 32 formula units, stress-free: the number n changes"], "method": "Plane-wave PAW DFT in our DFT code, with static nuclei, in a neutral periodic cell of 32 formula units, Zr23Hf7Ba2O62. Structures were searched with the learned potential PET-MAD, which also proposed the steps, and relaxed on r²SCAN+rVV10's forces at the k-point (¼, ¼, ¼). Values in r²SCAN, PBEsol and LDA are each relaxed again in that functional, on its own lattice, and HSE06's are single points on the r²SCAN+rVV10 structures. Energies, gaps and charges are taken on four k-points that include Γ, after a search for lower electronic states, which also tries spin in the main method, and in the others if the gap is narrow. A gap is between the last filled and the first empty level there, a defect's included. The smooth cutoff is centred at 570 eV, or 510 eV in HSE06. The cell's edges are free and its angles held, but for the monoclinic phase's own. The polar phase's long axis is a, its polar and spacer layers alternate along b, and its polar axis is c. Space groups are those of the pure oxides. Each phase was tested for a plateau by relaxing its atoms further, towards 0.001 eV/Å, and then its cell if they moved, and any fall of over 0.5 meV per formula unit was kept. The cations are in one fixed quasi-random arrangement. Coordinations are Hoppe's effective ones, with their weighted bond lengths. PET-MAD tried each compensating vacancy or guest anion on each site in turn, separately in each stress-free phase. With several such vacancies that reaches only a few of their arrangements, so a phase's lowest one may lie several to tens of meV per formula unit under the one that is given. The search for the tetragonal phase leans against forms in which Hf and Zr lose their eighth bond, and of two searches for a sevenfold phase, one that keeps it whole is preferred to one that half collapses. Two cells' levels are lined up by the mean electrostatic potential at their O atoms. There is no vibrational, surface or interface energy.", "known_errors": ["The checks against measurements give mean differences, for r²SCAN+rVV10 unless another method is named. Our marks were set beforehand. A value's is in brackets, and changes between compositions or stresses have to be within 50% of their size, with 80% going the right way.", "The polar phase's lattice constants, against measured ones of HfO2 with Ce, Y or Zr and of ZrO2: 0.6% off on 16 values (mark 1%). This met our marks.", "The HSE06 gap, against a film of Hf0.5Zr0.5O2: 6% too high on 1 value (mark 10%). This met our marks.", "The tetragonal phase's energy over the monoclinic's at 0 K, against the heats of that change in hot HfO2 and ZrO2: 28% too high on 2 values (mark 30%); the change is 98% off. This missed our marks.", "Whether the dopants with which one lab found a high remanent polarisation (Y, La, Sr, Ba, Nd, Sm and Er) favour polar over monoclinic HfO2, at 6.25%, more than those with a low one (Al, Ga, In, Mg, Co and Ni): 42 of 42 pairs go the right way. This met our marks. The order within either group wasn't tested.", "Which way HfO2's phases move with more Y, Sr, Ba, Mg or Ce, against experiment: 5 of 6 go the right way. This met our marks. The wrong one is Mg's.", "Other dopants weren't checked, nor the effects of vacancies or strain.", "VASP's r²SCAN+rVV10 differs by 6% on 23 energies (of 36 meV per formula unit on average).", "In undoped crystals, on 33 energies (of 47 meV per formula unit on average), the differences from the RPA are 6% for r²SCAN+rVV10, 33% for r²SCAN, 13% for PBEsol, 35% for LDA and 50% for HSE06.", "A doped cell's stress-free phases are searched twice, the second time harder. So a lower form may remain.", "Another quasi-random arrangement of the dopants changed 84 energies between phases by 24% on average, and 28 meV per formula unit at most."], "doubts": ["Some of these results are doubtful; see the notes after them."], "energy_over_the_polar_phase_meV_per_formula_unit": {"monoclinic (P2₁/c)": {"r²SCAN+rVV10": -13.1, "r²SCAN": -25.5, "PBEsol": -27.4, "LDA": -16.1, "HSE06": -34.9, "methods_agree_on_the_sign": "yes"}, "antipolar orthorhombic (Pbca)": {"r²SCAN+rVV10": -23.8, "r²SCAN": -21.0, "PBEsol": -20.6, "LDA": -21.9, "HSE06": -19.4, "methods_agree_on_the_sign": "yes"}, "tetragonal (P4₂/nmc)": {"r²SCAN+rVV10": 3.0, "r²SCAN": 4.6, "PBEsol": -0.5, "LDA": -11.8, "HSE06": -1.3, "methods_agree_on_the_sign": "no"}}, "lowest_of_these": {"r²SCAN+rVV10": "antipolar", "r²SCAN": "monoclinic", "PBEsol": "monoclinic", "LDA": "antipolar", "HSE06": "monoclinic"}, "r²SCAN+rVV10_over_the_polar_phase_in_two_other_quasi_random_arrangements_searched_once_meV_per_formula_unit": [{"monoclinic": -13.0, "antipolar": -47.5, "tetragonal": -10.9}, {"monoclinic": -1.7, "antipolar": -12.8, "tetragonal": -17.6}], "changes": {"from": "Hf0.25Zr0.75O2, stress-free", "the monoclinic (P2₁/c) phase's energy over the polar phase's, in meV per formula unit": {"r²SCAN+rVV10": 23.3, "r²SCAN": 27.4, "PBEsol": 27.1, "LDA": 25.6, "HSE06": 29.0, "methods_agree_on_the_sign": "yes"}, "the antipolar orthorhombic (Pbca) phase's energy over the polar phase's, in meV per formula unit": {"r²SCAN+rVV10": -8.5, "r²SCAN": -9.5, "PBEsol": -8.0, "LDA": -7.4, "HSE06": -10.4, "methods_agree_on_the_sign": "yes"}, "the tetragonal (P4₂/nmc) phase's energy over the polar phase's, in meV per formula unit": {"r²SCAN+rVV10": -37.3, "r²SCAN": -38.7, "PBEsol": -38.7, "LDA": -36.4, "HSE06": -44.1, "methods_agree_on_the_sign": "yes"}, "the polar phase's gap, in eV": {"r²SCAN+rVV10": -0.31, "r²SCAN": -0.28, "PBEsol": -0.29, "LDA": -0.33, "HSE06": -0.38, "methods_agree_on_the_sign": "yes"}, "the polar phase's last filled and first empty levels, in eV": {"HSE06": [0.04, -0.33]}}, "phases": {"polar orthorhombic (Pca2₁)": {"search": "PET-MAD relaxed 315 starts, of which 169 kept this phase, and r²SCAN+rVV10 refined 5.", "r²SCAN+rVV10": {"a_b_c_A": [5.307, 5.045, 5.134], "volume_per_cation_site_A3": 34.36, "by_element": {"Ba": {"coordination": 6.8, "bond_A": 2.612, "bader_charge_e": 1.54}, "Zr": {"coordination": 6.5, "bond_A": 2.14, "bader_charge_e": 2.68}, "Hf": {"coordination": 6.6, "bond_A": 2.125, "bader_charge_e": 2.72}, "O": {"coordination": 3.2, "bond_A": 2.137, "bader_charge_e": -1.35}}, "mean_anion_shifts_from_fluorite_A": {"tetragonal_along_a": 0.357, "polar_along_c": 0.297, "antipolar_along_c": 0.297}, "rms_shift_from_the_pure_phase_A": 0.19}, "r²SCAN": {"a_b_c_A": [5.323, 5.06, 5.151]}, "PBEsol": {"a_b_c_A": [5.293, 5.04, 5.124]}, "LDA": {"a_b_c_A": [5.248, 5.001, 5.08]}, "gap_eV": {"r²SCAN+rVV10": 4.18, "r²SCAN": 4.2, "PBEsol": 3.66, "LDA": 3.64, "HSE06": 5.24}, "lowest_sites_found": [{"what": "anion vacancy", "bonded_sites": ["Ba", "Hf", "Zr"], "nearest_dopant_A": 2.0, "nearest_vacancy_A": 7.0}, {"what": "anion vacancy", "bonded_sites": ["Ba", "Zr", "Zr"], "nearest_dopant_A": 2.0, "nearest_vacancy_A": 7.0}]}, "monoclinic (P2₁/c)": {"search": "PET-MAD relaxed 171 starts, of which 166 kept this phase, and r²SCAN+rVV10 refined 2.", "r²SCAN+rVV10": {"a_b_c_A": [5.288, 5.1, 5.282], "angles_deg": [90.0, 90.0, 98.4], "volume_per_cation_site_A3": 35.24, "by_element": {"Ba": {"coordination": 5.9, "bond_A": 2.572, "bader_charge_e": 1.54}, "Zr": {"coordination": 6.5, "bond_A": 2.136, "bader_charge_e": 2.67}, "Hf": {"coordination": 6.7, "bond_A": 2.129, "bader_charge_e": 2.72}, "O": {"coordination": 3.3, "bond_A": 2.137, "bader_charge_e": -1.35}}}, "r²SCAN": {"a_b_c_A": [5.324, 5.128, 5.284], "angles_deg": [90.0, 90.0, 98.7]}, "PBEsol": {"a_b_c_A": [5.295, 5.105, 5.266], "angles_deg": [90.0, 90.0, 98.8]}, "LDA": {"a_b_c_A": [5.238, 5.058, 5.231], "angles_deg": [90.0, 90.0, 98.7]}, "gap_eV": {"r²SCAN+rVV10": 4.24, "r²SCAN": 4.22, "PBEsol": 3.69, "LDA": 3.7, "HSE06": 5.31}, "last_filled_and_first_empty_levels'_shifts_from_the_polar_phase_eV": {"HSE06": [-0.04, 0.02]}, "lowest_sites_found": [{"what": "anion vacancy", "bonded_sites": ["Ba", "Zr", "Zr"], "nearest_dopant_A": 2.1, "nearest_vacancy_A": 7.5}, {"what": "anion vacancy", "bonded_sites": ["Ba", "Zr", "Zr"], "nearest_dopant_A": 2.1, "nearest_vacancy_A": 7.5}]}, "antipolar orthorhombic (Pbca)": {"search": "PET-MAD relaxed 171 starts, of which 163 kept this phase, and r²SCAN+rVV10 refined 2.", "r²SCAN+rVV10": {"a_b_c_A": [5.296, 5.019, 5.14], "volume_per_cation_site_A3": 34.16, "by_element": {"Ba": {"coordination": 7.2, "bond_A": 2.636, "bader_charge_e": 1.54}, "Zr": {"coordination": 6.5, "bond_A": 2.14, "bader_charge_e": 2.67}, "Hf": {"coordination": 6.7, "bond_A": 2.13, "bader_charge_e": 2.72}, "O": {"coordination": 3.2, "bond_A": 2.137, "bader_charge_e": -1.35}}}, "r²SCAN": {"a_b_c_A": [5.307, 5.038, 5.156]}, "PBEsol": {"a_b_c_A": [5.285, 5.014, 5.13]}, "LDA": {"a_b_c_A": [5.245, 4.971, 5.084]}, "gap_eV": {"r²SCAN+rVV10": 4.27, "r²SCAN": 4.28, "PBEsol": 3.75, "LDA": 3.73, "HSE06": 5.38}, "last_filled_and_first_empty_levels'_shifts_from_the_polar_phase_eV": {"HSE06": [-0.11, 0.03]}, "lowest_sites_found": [{"what": "anion vacancy", "bonded_sites": ["Ba", "Hf", "Zr"], "nearest_dopant_A": 2.0, "nearest_vacancy_A": 6.6}, {"what": "anion vacancy", "bonded_sites": ["Ba", "Zr", "Zr"], "nearest_dopant_A": 2.0, "nearest_vacancy_A": 6.6}]}, "tetragonal (P4₂/nmc)": {"search": "PET-MAD relaxed 283 starts, of which 224 kept this phase, and r²SCAN+rVV10 refined 18.", "r²SCAN+rVV10": {"a_b_c_A": [5.173, 5.113, 5.175], "volume_per_cation_site_A3": 34.22, "by_element": {"Ba": {"coordination": 7.7, "bond_A": 2.628, "bader_charge_e": 1.54}, "Zr": {"coordination": 6.6, "bond_A": 2.146, "bader_charge_e": 2.69}, "Hf": {"coordination": 6.4, "bond_A": 2.132, "bader_charge_e": 2.73}, "O": {"coordination": 3.3, "bond_A": 2.15, "bader_charge_e": -1.35}}, "rms_shift_from_the_pure_phase_A": 0.36, "share_of_Hf_and_Zr_with_eight_bonds_of_those_that_vacancies_allow": 0.58}, "r²SCAN": {"a_b_c_A": [5.19, 5.125, 5.193]}, "PBEsol": {"a_b_c_A": [5.16, 5.103, 5.163]}, "LDA": {"a_b_c_A": [5.098, 5.074, 5.12]}, "gap_eV": {"r²SCAN+rVV10": 4.46, "r²SCAN": 4.45, "PBEsol": 3.96, "LDA": 3.83, "HSE06": 5.59}, "last_filled_and_first_empty_levels'_shifts_from_the_polar_phase_eV": {"HSE06": [-0.1, 0.25]}, "lowest_sites_found": [{"what": "anion vacancy", "bonded_sites": ["Ba", "Zr", "Zr", "Zr"], "nearest_dopant_A": 2.4, "nearest_vacancy_A": 5.1}, {"what": "anion vacancy", "bonded_sites": ["Ba", "Zr", "Zr", "Zr"], "nearest_dopant_A": 2.1, "nearest_vacancy_A": 5.1}]}, "non-polar orthorhombic (Pbcn)": {"search": "PET-MAD relaxed 427 starts, of which 98 kept this phase, and r²SCAN+rVV10 refined 14.", "not_found": "In r²SCAN+rVV10 it relaxed to a structure nearer to the tetragonal phase. It ended 0.37 Å rms from the pure tetragonal phase, with 7 atoms over 0.7 Å from its sites, and 19% of the way to the polar phase. That end lies at +40.0 meV per formula unit from the polar phase."}}, "r²SCAN+rVV10_structure_of_the_polar_phase": {"cell_A": [[10.614, 0.0, 0.0], [0.0, 10.089, 0.0], [0.0, 0.0, 10.267]], "fractional_positions": {"Ba": "0.9923 0.9668 0.9917; 0.2569 0.4707 0.2397", "Zr": "0.0195 0.0129 0.4963; 0.9806 0.2446 0.2459; 0.0109 0.5212 0.0014; 0.0193 0.5085 0.5003; 0.9905 0.7406 0.2605; 0.9891 0.7346 0.7296; 0.2329 0.0198 0.2558; 0.2354 0.0074 0.7452; 0.2546 0.2344 0.9791; 0.2662 0.2397 0.5092; 0.2329 0.5110 0.7504; 0.2698 0.7469 0.0000; 0.5134 0.0162 0.0035; 0.5191 0.0102 0.5036; 0.5147 0.5147 0.4988; 0.4838 0.7481 0.2527; 0.4845 0.7442 0.7498; 0.7415 0.0129 0.2471; 0.7702 0.2442 0.5015; 0.7360 0.5124 0.2570; 0.7324 0.5107 0.7531; 0.7452 0.7376 0.0132; 0.7651 0.7468 0.5044", "Hf": "0.9798 0.2465 0.7521; 0.2701 0.7432 0.4984; 0.5013 0.2350 0.2607; 0.4849 0.2449 0.7536; 0.5098 0.5102 0.9968; 0.7346 0.0149 0.7482; 0.7627 0.2478 0.0006", "O": "0.1449 0.1662 0.1327; 0.1203 0.1596 0.3774; 0.1304 0.1466 0.6245; 0.1200 0.1577 0.8646; 0.0383 0.4165 0.1738; 0.1816 0.4104 0.4712; 0.0608 0.4205 0.6967; 0.1858 0.4216 0.9481; 0.1160 0.6799 0.1126; 0.1191 0.6492 0.3805; 0.1358 0.6492 0.6220; 0.1136 0.6534 0.8684; 0.0650 0.9249 0.2358; 0.1943 0.9234 0.4525; 0.0630 0.9144 0.6943; 0.2075 0.9122 0.9211; 0.3861 0.1405 0.1246; 0.3739 0.1115 0.3740; 0.3885 0.1106 0.6258; 0.3693 0.1051 0.8712; 0.4259 0.3486 0.4200; 0.3156 0.3375 0.6931; 0.4269 0.3449 0.9292; 0.3955 0.6298 0.1141; 0.3791 0.6202 0.3810; 0.3817 0.6059 0.6258; 0.3652 0.6099 0.8728; 0.3225 0.8607 0.1757; 0.4345 0.8506 0.4290; 0.3219 0.8412 0.6771; 0.4498 0.8455 0.9275; 0.6339 0.1467 0.1275; 0.6243 0.1436 0.3788; 0.6350 0.1507 0.6282; 0.6114 0.1460 0.8791; 0.5324 0.4096 0.1767; 0.6756 0.4075 0.4274; 0.5667 0.4136 0.6832; 0.6785 0.4159 0.9317; 0.6297 0.6370 0.1322; 0.6195 0.6499 0.3787; 0.6341 0.6463 0.6291; 0.6129 0.6459 0.8785; 0.5767 0.9093 0.1738; 0.6874 0.9119 0.4278; 0.5715 0.9118 0.6788; 0.7072 0.9168 0.9314; 0.8740 0.1218 0.1275; 0.8704 0.1061 0.3762; 0.8850 0.1092 0.6234; 0.8523 0.1298 0.8638; 0.7978 0.3443 0.1817; 0.9294 0.3463 0.4260; 0.8156 0.3476 0.6747; 0.9224 0.3592 0.9237; 0.8730 0.6096 0.1257; 0.8655 0.6108 0.3760; 0.8807 0.6026 0.6247; 0.8682 0.6486 0.8796; 0.8280 0.8489 0.1712; 0.9373 0.8355 0.4520; 0.8195 0.8455 0.6876"}}, "notes_on_the_results": {"doubts": ["The cell that is listed as tetragonal is so only on average. It has distorted with the cell's own period, and only 58% of the Hf and Zr that could have eight bonds keep them. An undistorted tetragonal phase would lie higher."]}, "run_times": ["one phase's search with PET-MAD, and its r²SCAN+rVV10 relaxations in our DFT code, 20 runs (94 atoms): 355 to 9,479 s each on 8 vCPUs (AMD EPYC, AMD EPYC 9755, Intel Xeon, Intel Xeon 6975P-C).", "tighter r²SCAN+rVV10 relaxations of the phases in our DFT code, 12 runs (94 atoms): 52 to 95 s each on 8 vCPUs (AMD EPYC 9755, Intel Xeon 6975P-C).", "r²SCAN+rVV10 single points in our DFT code, with a search for lower electronic states and Bader charges (94 atoms): 1,419 s on 8 vCPUs (AMD EPYC 9755).", "the phases, bands and saddle relaxed again in r²SCAN, in our DFT code, with steps from PET-MAD (94 atoms): 683 s on 8 vCPUs (AMD EPYC 9755).", "tighter r²SCAN relaxations of the phases in our DFT code (94 atoms): 252 s on 8 vCPUs (AMD EPYC 9755).", "r²SCAN single points in our DFT code, with a search for lower electronic states (94 atoms): 657 s on 8 vCPUs (AMD EPYC 9755).", "the phases, bands and saddle relaxed again in PBEsol, in our DFT code, with steps from PET-MAD (94 atoms): 617 s on 8 vCPUs (AMD EPYC 9755).", "tighter PBEsol relaxations of the phases in our DFT code (94 atoms): 260 s on 8 vCPUs (AMD EPYC 9755).", "PBEsol single points in our DFT code, with a search for lower electronic states (94 atoms): 120 s on 8 vCPUs (AMD EPYC 9755).", "the phases, bands and saddle relaxed again in LDA, in our DFT code, with steps from PET-MAD (94 atoms): 1,042 s on 8 vCPUs (AMD EPYC 9755).", "tighter LDA relaxations of the phases in our DFT code (94 atoms): 168 s on 8 vCPUs (AMD EPYC 9755).", "LDA single points in our DFT code, with a search for lower electronic states (94 atoms): 122 s on 8 vCPUs (AMD EPYC 9755).", "HSE06 single points in our DFT code, with a search for lower electronic states (94 atoms): 57 s on one H100.", "r²SCAN+rVV10 single points in our DFT code, with a search for lower electronic states, 2 runs (94 atoms): 196 to 254 s each on 8 vCPUs (AMD EPYC 9755)."]}